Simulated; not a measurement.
{"guest": "Br", "face": "Al₃Ta(110)", "about": "Br in place of Al, from the face inwards. That bears on whether it gathers at the face of a growing film of Al3Ta, or is buried in it. The face was cut from the crystal with a = 3.85, c = 8.55 Å, with Al outermost.", "method": "Plane-wave PAW DFT in VASP 6.6.1, with its usual datasets at 450 eV. rev-vdW-DF2 made the structures, from the proposals of the learned potential PET-MAD. RPBE, BEEF-vdW and r²SCAN+rVV10 are single points on those, with all lengths scaled to each one's own lattice. The face is an ideal one, in a small cell with no other defect, and energies are electronic unless they say otherwise. The slab is Al42Ta12, 10.8 Å thick with its lowest 18 atoms held, in a cell of 0.70 nm² by 24.4 Å. Its k-mesh is 3×3 for structures and 4×4 shifted for energies, which are extrapolated from a Gaussian smearing of 0.2 eV, and have a dipole correction. The slab's runs have no spin, and each state was tested for a magnet from one start in rev-vdW-DF2. Against rev-vdW-DF2's, lengths are +0.9% in RPBE, +0.2% in BEEF-vdW, -0.5% in r²SCAN+rVV10. The guest is counted from HBr less ½ H2, in the gas, and the atom that it replaces from solid Al, which needn't be in equilibrium with this compound.", "search": "One Al atom was replaced in each of 4 of its planes, which belong to 2 unlike sublattices. Energies are compared within each. At each site, PET-MAD relaxed 32 starts up to 1.5 Å off the site, and DFT the lowest one or two that stayed within 2.4 Å of it and left the other atoms on theirs. Any structure in which whole planes of the film had slid was set aside, even if lower, since these values are for the unfaulted film. The guest may be lower between the atoms, on top of the face, or where a neighbour has filled the site, none of which is sought here, and nor is any barrier.", "known_errors": ["Our check against measurements, mostly quoted ones, had only lone atoms in pure metals, with no halogen and only two on a lattice site. It added the interstitials' zero-point energies. For the deepest H's energy against the enthalpy of solution in the bulk, in 14 cases (H), rev-vdW-DF2 was off by a mean 0.11 eV (24% of their mean size), and by 21% in the changes between them, which met our mark. The first figure is 42% in RPBE, 52% in BEEF-vdW and 23% in r²SCAN+rVV10. For the face's state against the deepest, beside the enthalpy of segregation, in 15 cases (C, S, Si and H), rev-vdW-DF2 was off by a mean 0.29 eV (23% of their mean size), and by 56% in the changes between them, which missed our mark. The first figure is 25% in RPBE, 25% in BEEF-vdW and 30% in r²SCAN+rVV10. Those on a lattice site were off by 0.70 eV (50%) and 0.75 eV (79%), against measurements that we had marked beforehand as weak.", "In random samples, the differences between a case's states and tops moved by a mean 0.01 eV (1% of their mean size) and at most 0.10 eV, in 174 cases, with two more k-points each way in rev-vdW-DF2. Lone atoms' formation energies then moved by a mean 0.01 eV (1% of their mean size) and at most 0.14 eV, in 171 cases. The Bader charges' grid wasn't tested.", "Our DFT code, a second code with its own datasets, differed on the energies between states and tops by a mean 0.02 eV (1% of their mean size) and at most 0.14 eV, in 122 cases, and in r²SCAN+rVV10 by a mean 0.02 eV (1% of their mean size) and at most 0.15 eV, in 122 cases. It didn't repeat the formation energies.", "On lattice sites, a larger slab moved those differences in rev-vdW-DF2 by a mean 0.11 eV (13% of their mean size) and at most 0.53 eV, in 18 cases, and the formation energies by a mean 0.09 eV (5% of their mean size) and at most 0.59 eV, in 20 cases.", "Between the atoms, a larger slab moved those differences in rev-vdW-DF2 by a mean 0.08 eV (4% of their mean size) and at most 0.37 eV, in 9 cases, and the formation energies by a mean 0.05 eV (4% of their mean size) and at most 0.20 eV, in 9 cases.", "With three times the starts, on the same potential, 1 of 119 states and 1 of 15 tops were new or over 0.05 eV lower."], "sites": [{"site_under_the_outermost_atoms_Å": 0.0, "sublattice": "A", "the_guest_lies": "beside or over the vacancy, rather than in it", "formation_energy_eV": {"rev-vdW-DF2": -0.4, "RPBE": 0.02, "BEEF-vdW": -0.26, "r²SCAN+rVV10": -0.25, "range": "0.42 eV, 181% of their mean size", "signs": "too near zero to tell"}, "energy_over_that_at_5.3_Å_eV": {"rev-vdW-DF2": -3.95, "RPBE": -4.27, "BEEF-vdW": -4.32, "r²SCAN+rVV10": -4.52, "range": "0.57 eV, 13% of their mean size", "signs": "agree"}, "in_rev-vdW-DF2": {"move_off_the_site_Å": 2.0, "height_over_the_clean_face's_outermost_atoms_Å": 1.36, "nearest_neighbours_Å": {"Al": [2.39], "Ta": [2.9]}, "bader_charge_e": -0.73, "largest_move_of_a_film_atom_Å": 0.23, "it_and_its_neighbours_Å": "Br 0.00 0.00 1.36; Al -0.95 -1.71 -0.01; Ta 1.30 -0.26 -1.23"}}, {"site_under_the_outermost_atoms_Å": 1.1, "sublattice": "B", "the_guest_lies": "beside or over the vacancy, rather than in it", "formation_energy_eV": {"rev-vdW-DF2": 1.72, "RPBE": 2.3, "BEEF-vdW": 2.05, "r²SCAN+rVV10": 2.09, "range": "0.58 eV, 28% of their mean size", "signs": "agree"}, "energy_over_that_at_4.0_Å_eV": {"rev-vdW-DF2": -2.02, "RPBE": -2.19, "BEEF-vdW": -2.2, "r²SCAN+rVV10": -2.24, "range": "0.22 eV, 10% of their mean size", "signs": "agree"}, "in_rev-vdW-DF2": {"move_off_the_site_Å": 1.42, "height_over_the_clean_face's_outermost_atoms_Å": 0.37, "nearest_neighbours_Å": {"Al": [2.75, 2.75, 2.77, 2.77], "Ta": [3.05, 3.1]}, "bader_charge_e": -0.85, "largest_move_of_a_film_atom_Å": 0.21, "it_and_its_neighbours_Å": "Br 0.00 0.00 0.37; Al -2.33 1.41 0.00; Al 2.33 1.41 0.00; Al -2.32 -1.46 -0.01; Al 2.32 -1.46 -0.01; Ta 0.00 2.61 -1.22; Ta 0.00 -2.65 -1.23"}}, {"site_under_the_outermost_atoms_Å": 4.0, "sublattice": "B", "the_guest_lies": "in the site", "formation_energy_eV": {"rev-vdW-DF2": 3.74, "RPBE": 4.48, "BEEF-vdW": 4.25, "r²SCAN+rVV10": 4.33, "range": "0.74 eV, 18% of their mean size", "signs": "agree"}, "in_rev-vdW-DF2": {"move_off_the_site_Å": 0.1, "height_over_the_clean_face's_outermost_atoms_Å": -3.87, "nearest_neighbours_Å": {"Ta": [2.61, 2.71, 2.71, 2.82], "Al": [2.92, 2.92, 2.92, 2.92, 2.99, 2.99, 2.99, 2.99]}, "bader_charge_e": -0.91, "largest_move_of_a_film_atom_Å": 0.1, "it_and_its_neighbours_Å": "Br 0.00 0.00 -3.87; Ta 0.00 0.00 -1.26; Ta 0.00 2.71 -3.94; Ta 0.00 -2.71 -3.94; Ta 0.00 0.00 -6.69; Al 2.22 -1.39 -2.59; Al 2.22 1.39 -2.59; Al -2.22 1.39 -2.59; Al -2.22 -1.39 -2.59; Al 2.19 1.38 -5.35; Al 2.19 -1.38 -5.35; Al -2.19 -1.38 -5.35; Al -2.19 1.38 -5.35"}}, {"site_under_the_outermost_atoms_Å": 5.3, "sublattice": "A", "the_guest_lies": "in the site", "formation_energy_eV": {"rev-vdW-DF2": 3.54, "RPBE": 4.29, "BEEF-vdW": 4.07, "r²SCAN+rVV10": 4.27, "range": "0.75 eV, 19% of their mean size", "signs": "agree"}, "in_rev-vdW-DF2": {"move_off_the_site_Å": 0.09, "height_over_the_clean_face's_outermost_atoms_Å": -5.25, "nearest_neighbours_Å": {"Al": [2.81, 2.82, 2.82, 2.82, 2.97, 2.97, 3.0, 3.01], "Ta": [2.83, 2.83, 2.87, 2.87]}, "bader_charge_e": -0.87, "largest_move_of_a_film_atom_Å": 0.2, "it_and_its_neighbours_Å": "Br 0.00 0.00 -5.25; Al 0.00 0.00 -8.07; Al 0.00 0.00 -2.44; Al 0.00 -2.82 -5.32; Al 0.01 2.82 -5.32; Ta -2.13 1.33 -3.96; Ta 2.14 -1.33 -3.96; Ta -2.14 -1.33 -6.63; Ta 2.14 1.33 -6.63; Al -2.24 -1.40 -3.89; Al 2.24 1.40 -3.89; Al -2.22 1.40 -6.72; Al 2.22 -1.39 -6.72"}}], "doubts": ["Some of these results are doubtful; see the notes after them."], "notes_on_the_results": {"doubts": ["The state at 1.1 Å isn't the lowest that was found. A structure with the guest over 2.4 Å from the site lies 0.85 eV lower, in rev-vdW-DF2 on the structures' mesh, and such structures weren't sought for themselves."]}, "run_times": ["rev-vdW-DF2 single points on a crystal at several volumes in VASP, 2 runs (1 to 4 atoms): 364 to 444 s each on 16 vCPUs (AMD EPYC).", "RPBE single points on a crystal at several volumes in VASP, 2 runs (1 to 4 atoms): 19 to 73 s each on 16 vCPUs (AMD EPYC).", "BEEF-vdW single points on a crystal at several volumes in VASP, 2 runs (1 to 4 atoms): 347 to 571 s each on 16 vCPUs (AMD EPYC).", "r²SCAN+rVV10 single points on a crystal at several volumes in VASP, 2 runs (1 to 4 atoms): 100 to 232 s each on 16 vCPUs (AMD EPYC).", "a search with the learned potential PET-MAD, 5 runs (54 atoms): 36 to 62 s each on 16 vCPUs (AMD EPYC, Intel Xeon).", "rev-vdW-DF2 relaxation of a slab in VASP, with the learned potential PET-MAD choosing the steps, 8 runs (54 atoms): 358 to 1,375 s each on 16 vCPUs (AMD EPYC, Intel Xeon).", "rev-vdW-DF2 single point on a slab in VASP, with Bader's charges by critic2, 5 runs (54 atoms): 280 to 509 s each on 16 vCPUs (AMD EPYC).", "RPBE, BEEF-vdW and r²SCAN+rVV10 single points on a slab in VASP, 5 runs (54 atoms): 1,001 to 1,897 s each on 16 vCPUs (AMD EPYC, Intel Xeon).", "rev-vdW-DF2 test for spin in VASP, 5 runs (54 atoms): 713 to 1,134 s each on 16 vCPUs (AMD EPYC, Intel Xeon).", "rev-vdW-DF2 relaxation of a molecule, and its single points in four functionals, in VASP, 2 runs (2 atoms): 132 to 145 s each on 16 vCPUs (AMD EPYC)."]}